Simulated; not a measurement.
{"formula": "Pb5I2F8", "space_group": "R3m", "property": "electronic permittivity and Born charges", "method": {"name": "HSE06 perturbation theory, with the ions held, on the structure from r²SCAN+rVV10", "program": "dft", "known_error": "In our tests of HSE06 on 19 crystals without moments, the electronic permittivity was typically 2% from the measured one, and at worst 35% too low."}, "notes": ["The indices and the reflectance, at normal incidence, hold well below the gap and above the vibrations, and the polarisability is by Clausius and Mossotti's relation. A single permittivity is a mean over directions, and the single index and the reflectance follow from the mean electronic permittivity. The principal indices are listed lowest first, and the birefringence is their spread.", "Tensors have x along a and y in the plane of a and b, and a Born tensor is that of the atom at its site's listed position, with a row for each direction of the field. An element's sites are numbered in the structure's order.", "The values leave out spin–orbit coupling.", "The remaining notes are on the crystal's structure and ground state.", "Without spin–orbit coupling, the gap in r²SCAN+rVV10 of a halide of Tl or Pb is typically about 10% too narrow.", "With spin–orbit coupling a gap in r²SCAN+rVV10 is usually too narrow, so it needn't be nearer the real one than the gap without."], "caution": "Some of these results are doubtful; see the notes after them.", "values": {"electronic_permittivity": 4.23, "refractive_index": 2.06, "principal_refractive_indices": [2.046, 2.046, 2.08], "birefringence": 0.033, "reflectance_below_the_gap": 0.12, "electronic_polarisability_Å3_per_formula_unit": 36.9, "electronic_permittivity_tensor": [[4.19, 0, 0], [0, 4.19, 0], [0, 0, 4.33]], "born_charges_e": [{"site": "Pb1", "mean": 3.39, "tensor": [[3.03, 0, 0], [0, 3.03, 0], [0, 0, 4.12]]}, {"site": "Pb2", "mean": 3.58, "tensor": [[3.55, 0, 0], [0, 3.55, 0], [0, 0, 3.63]]}, {"site": "Pb3", "mean": 3.63, "tensor": [[3.4, 0, 0], [0, 3.4, 0], [0, 0, 4.09]]}, {"site": "Pb4", "mean": 3.55, "tensor": [[3.65, 0, 0], [0, 3.65, 0], [0, 0, 3.35]]}, {"site": "Pb5", "mean": 3.59}, {"site": "I1", "mean": -1.49, "tensor": [[-1.37, 0, 0], [0, -1.37, 0], [0, 0, -1.75]]}, {"site": "I2", "mean": -1.52, "tensor": [[-1.42, 0, 0], [0, -1.42, 0], [0, 0, -1.72]]}, {"site": "F1", "mean": -1.97, "tensor": [[-1.98, 0, 0], [0, -1.98, 0], [0, 0, -1.95]]}, {"site": "F2", "mean": -1.87, "tensor": [[-1.93, 0, 0], [0, -1.93, 0], [0, 0, -1.74]]}, {"site": "F3", "mean": -1.9, "tensor": [[-2.06, 0, 0], [0, -2.06, 0], [0, 0, -1.6]]}, {"site": "F4", "mean": -1.86, "tensor": [[-1.97, 0, 0], [0, -1.97, 0], [0, 0, -1.63]]}, {"site": "F5", "mean": -1.8, "tensor": [[-1.73, 0, 0], [0, -1.73, 0], [0, 0, -1.95]]}, {"site": "F6", "mean": -1.79, "tensor": [[-1.85, 0, 0], [0, -1.85, 0], [0, 0, -1.69]]}, {"site": "F7", "mean": -1.76, "tensor": [[-1.82, 0, 0], [0, -1.82, 0], [0, 0, -1.65]]}, {"site": "F8", "mean": -1.77, "tensor": [[-1.1, 0, 0], [0, -1.1, 0], [0, 0, -3.1]]}]}, "structure": {"cell": {"a": 4.266, "c": 56.711}, "sites": [["Pb", "3a", 0, 0, 0], ["Pb", "3a", 0, 0, 0.0868], ["Pb", "3a", 0, 0, 0.2721], ["Pb", "3a", 0, 0, 0.4694], ["Pb", "3a", 0, 0, 0.5562], ["I", "3a", 0, 0, 0.7072], ["I", "3a", 0, 0, 0.8431], ["F", "3a", 0, 0, 0.1287], ["F", "3a", 0, 0, 0.2283], ["F", "3a", 0, 0, 0.3233], ["F", "3a", 0, 0, 0.4242], ["F", "3a", 0, 0, 0.5985], ["F", "3a", 0, 0, 0.7753], ["F", "3a", 0, 0, 0.9096], ["F", "3a", 0, 0, 0.9601]], "relaxed_in": "r²SCAN+rVV10", "starting_structure": "a calculated one from the Materials Project"}, "ground_state": {"method": "r²SCAN+rVV10", "program": "dft", "energy_above_hull_meV_per_atom": 48, "magnetic_order": "none"}, "notes_on_the_results": {"notes": ["Those differ slightly, which adds to the error of any difference between the runs, and can by itself fail a check.", "The field's k-mesh was a little too coarse. So HSE06's response is corrected by two thirds of the change that r²SCAN shows from that mesh to a converged one, since HSE06's electronic permittivity changed by about that share in our tests. Uncorrected, the mean electronic permittivity is 4.19.", "The structure's stability wasn't tested in HSE06. In r²SCAN+rVV10 a vibration at Γ is imaginary, at 32i cm⁻¹.", "The remaining notes are on the crystal's structure and ground state.", "The crystal's strongest bonds, judged by their lengths, formed layers before its relaxation, and now form a three-dimensional network."]}, "run_times": {"this_property": ["HSE06 single point (15 atoms, 16 k-points): 17 s on 16 vCPUs (AMD EPYC).", "HSE06 DFPT permittivity and Born charges with their ground state (15 atoms, 16 k-points): 9.2 min on 16 vCPUs (AMD EPYC).", "r²SCAN DFPT permittivity and Born charges with their ground state (15 atoms, 16 k-points): 2.1 min on 4 vCPUs (AMD EPYC).", "r²SCAN DFPT permittivity and Born charges with their ground state (15 atoms, 49 k-points, further k-points of its own for the field's response): 31 s on 16 vCPUs (AMD EPYC).", "Together these used 2.8 vCPU-hours."]}}